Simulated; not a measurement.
{"formula": "ZnGa2Te4", "space_group": "I-4", "property": "point defect", "of": {"defect": "Te on Zn's site"}, "method": {"name": "HSE06 supercell at one k-point, with the atoms held where r²SCAN+rVV10 left them after a search in PBEsol, and corrected for its size", "program": "VASP 6.6.1, with our DFT code for the band gap and the permittivities, and pydefect 0.10.1 for the correction"}, "notes": ["Charges from +4 to −2 were calculated, in a supercell of 56 atoms whose images lie 11.9 Å apart. There, at one mean-value k-point, away from Γ, VASP relaxed 29 defect structures with PBEsol, and then, with r²SCAN+rVV10, the best at each charge that the defect held. A relaxation stops, often at its first step in the second functional, once it is predicted to gain under 4 meV more in the first or 8 meV in the second, and that gain is counted. One that runs out of steps may have up to 50 meV left. The size correction (after Kumagai and Oba) uses a static permittivity of 11.4 to 11.9 by axis.", "Only the nearest neighbours are listed, so longer bonds may be left out.", "The remaining notes are on the crystal's structure and ground state.", "The gap in r²SCAN+rVV10 is typically 20 to 30% too narrow, by our tests.", "With spin–orbit coupling a gap in r²SCAN+rVV10 is usually too narrow, so it needn't be nearer the real one than the gap without."], "caution": "Some of these results are doubtful; see the notes after them.", "values": {"host_band_gap_eV": 1.8, "stable_charges": [2, 1, 0, -1, -2], "transition_levels": [{"charges": "+2/+1", "above_valence_band_eV": 0.09, "below_conduction_band_eV": 1.71}, {"charges": "+1/0", "above_valence_band_eV": 0.45, "below_conduction_band_eV": 1.35}, {"charges": "0/-1", "above_valence_band_eV": 1.31, "below_conduction_band_eV": 0.49}, {"charges": "-1/-2", "above_valence_band_eV": 1.49, "below_conduction_band_eV": 0.32}]}, "structure": {"cell": {"a": 5.971, "c": 11.811}, "sites": [["Zn", "2a", 0, 0, 0], ["Ga", "2b", 0, 0, 0.5], ["Ga", "2c", 0, 0.5, 0.25], ["Te", "8g", 0.2327, 0.2645, 0.6335]], "relaxed_in": "r²SCAN+rVV10", "starting_structure": "a calculated one from the Materials Project"}, "ground_state": {"method": "r²SCAN+rVV10", "program": "our DFT code", "energy_above_hull_meV_per_atom": 0, "magnetic_order": "none"}, "notes_on_the_results": {"notes": ["VASP then ran HSE06 on five of the defect's structures and on the perfect cell, with the atoms held. Those are the states that were stable in r²SCAN or might become so, and the hybrid hasn't tested any other charge. The valence-band top is the perfect cell's highest level, moved by r²SCAN's step from its k-point to the true top, and the gap of 1.8 eV is HSE06's by our DFT code. These values leave out spin–orbit coupling, which narrows the ground state's gap by 0.27 eV.", "As the Fermi level rises through the gap, the defect's charge goes from +2 to +1, then 0, then −1, then −2. (+2/+1) lies 0.09 eV above the valence-band top and 1.71 eV below the conduction-band bottom. (+1/0) lies 0.45 eV above the valence-band top and 1.35 eV below the conduction-band bottom. (0/−1) lies 1.31 eV above the valence-band top and 0.49 eV below the conduction-band bottom. (−1/−2) lies 1.49 eV above the valence-band top and 0.32 eV below the conduction-band bottom.", "Counting from the valence-band top, the study from r²SCAN+rVV10's energies, in the same gap, has (+2/+1) at 0.07 eV; (+1/0) at 0.52 eV; (0/−1) at 1.20 eV; (−1/−2) at 1.45 eV.", "At a charge of +2, it has 4 Te at 2.90 to 3.03 Å, where Zn had 4 Te at 2.65 Å. At a charge of +1, with one unpaired electron and 83% of the atoms' spin on two Te, it has 4 Te at 2.90 to 3.36 Å, where Zn had 4 Te at 2.65 Å, and lies 0.7 Å off the site. At a charge of 0, it has 3 Te at 2.88 to 2.92 Å, where Zn had 4 Te at 2.65 Å (of which 1 Te is now 3.66 Å away), and lies 0.9 Å off the site. At a charge of −1, with one unpaired electron and 81% of the atoms' spin on two Te, it has 3 Te at 2.83 to 3.27 Å and 1 Ga at 3.38 Å, where Zn had 4 Te at 2.65 Å (of which 1 Te is now 3.64 Å away), and lies 1.3 Å off the site, and 2 Te atoms have moved 0.6 to 0.7 Å away from the defect's site. At a charge of −2, it has 2 Te at 2.77 to 2.91 Å and 1 Ga at 3.30 Å, where Zn had 4 Te at 2.65 Å (of which 2 Te are now 3.63 to 3.67 Å away), and lies 1.4 Å off the site, and 2 Te atoms have moved 0.6 to 0.8 Å away from the defect's site.", "That near the valence-band top, and at so high a charge, (+2/+1) may not lie in the gap at all, given the error of the correction for the cell's size.", "The charge −1 is stable by only 0.09 eV, which is within this method's error, so it may not be stable at all."], "on_the_method": {"known_error": "This sort of defect wasn't checked systematically, but donors' levels deeper than 0.1 eV were 0.3 eV from measured ones on average, and anion vacancies' 0.5 eV."}}, "run_times": {"this_property": ["Our DFT code, r²SCAN single point, 2 runs (7 atoms): 6 s (4×4×4 k-mesh) and 13 s (200 k-points) on 4 vCPUs.", "Our DFT code, r²SCAN single point with band energies, 2 runs (7 atoms, 4×4×4 k-mesh): 8 s (bands at 27 k-points) and 18 s (bands at 62 k-points) on 4 vCPUs.", "Our DFT code, HSE06 single point with band energies (7 atoms, 75 k-points, bands at 4 k-points): 1.8 min on 16 vCPUs (AMD EPYC).", "Our DFT code, r²SCAN single point with band energies (7 atoms, 5×5×5 k-mesh, bands at 4 k-points): 9 s on 4 vCPUs (AMD EPYC).", "Our DFT code, r²SCAN DFPT Γ-point phonons, permittivity and Born charges with their ground state (7 atoms, 75 k-points, 7×7×7 k-mesh for the density and further k-points of its own for the field's response): 65 s on 16 vCPUs (AMD EPYC).", "pydefect, finite-size charge corrections, 31 runs: 2 to 3 s each on 4 vCPUs, summing to 64 s.", "Its runs, timed or not, include those on the perfect crystal, and the semilocal search for the defect's structures."]}}